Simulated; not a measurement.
{"step": "CH3C(C)C(C)CH* + O* → CH2C(C)C(C)CH* + OH*", "face": "Ru(10-11)", "about": "Part of a network of reactions for the thermal atomic layer deposition of Ru on itself. The slab was cut from the crystal at rev-vdW-DF2's lattice (a = 2.711, c = 4.276 Å), and is 6.5 Å thick, with its lowest 50% of atoms held. In rev-vdW-DF2 its surface energy is 10% above that of the lowest face that was tried, (0001). In rev-vdW-DF2's tests of this slab with Cl, CO and an adatom, a finer k-mesh than the energies' moved an energy of adsorption by up to 0.02 eV (1.0%), a wider cell (where the site was the same) by 0.008 eV (0.4%), and more held layers by 0.09 eV (4.8%), where the percentages are of those energies' mean size.", "method": "Plane-wave PAW DFT in our DFT code. rev-vdW-DF2 made the structures and vibrations, from starts that learned potentials proposed, and r²SCAN+rVV10, optB88-vdW and RPBE are single points on those structures. optB88-vdW is close kin to rev-vdW-DF2, so their agreement shows little, and RPBE has no dispersion, so it binds large fragments too weakly. A star marks what is adsorbed. Each fragment is alone in its cell on a clean face, where a film that grows is crowded and rough. Energies are electronic, with no zero-point energy unless they say so. The slab is Ru56, with its lowest 28 atoms held, in a cell of 0.93 nm² by 25 Å, with a dipole correction. Its k-mesh is 2×2 shifted for structures and 3×3 for energies, which are extrapolated from a Gaussian smearing of 0.2 eV. Each energy had a search for lower electronic states. rev-vdW-DF2's also tested for a magnet, and the other methods have spin only where it found one. Wavenumbers are with the slab held still, so by the reduced mass the stretch of a bond to one of its atoms is too low, by up to about half where that atom is much the lighter. Reactants and products are each at their lowest found, and apart, from runs that aren't among those timed here. Atoms count as bonded within 1.22 times the sum of their covalent radii plus 0.1 Å, and hollows of different stacking aren't told apart.", "search": "The learned potential PET-MAD began 18 scans and 40 guesses with the bonds half made, and refined the lowest, which it also tried at 24 other places. Another learned potential climbed from 32 copies of the lowest tops. DFT tried 3 of the lowest paths, and a lower one may exist. Moves between sites and conformers are taken to be faster than the step. One calculator jumped between all these structures, which is the likely cause of any warning on its trajectory's energy.", "known_errors": ["Against 15 barriers of small molecules on Ru, Rh, Ir and NiAl, derived from measurements (three are those of functionals that match molecular beams, one of them RPBE), the mean absolute error was 0.41 eV (46% of the mean size) in rev-vdW-DF2, 0.50 (55%) in r²SCAN+rVV10, 0.35 (39%) in optB88-vdW and 0.16 (18%) in RPBE. On average rev-vdW-DF2 put the 7 from the gas 0.56 eV (77%) too low, the 5 splittings on the surface 0.29 eV (31%) too low and the 3 recombinations 0.28 eV (22%) too high. In rev-vdW-DF2, 29 differences between them of over 0.2 eV (0.87 on average) were 58% off, and 86% had the right sign. So rev-vdW-DF2 missed our pass mark (0.2 eV and 25%, with differences under 50% off and 85% right in sign). RPBE met it. Trends between faces are barely tested. No measured case had a halogen, a precursor or a large ligand, or was on Mo or a silicide.", "A random 162 steps were searched again on PET-MAD alone, about three times as hard and from another seed. In rev-vdW-DF2 its top was over 0.1 eV lower (about 14% of a typical barrier) in 24, and that much higher in 11. Only 10 of the lower ones were converged saddles that lead to the products, and those were at most 0.5 eV lower.", "As a test of the program alone, VASP made r²SCAN+rVV10 single points on the same structures for 1099 steps of smaller fragments without spin. Its barriers differed from our DFT code's by a mean 0.004 eV (0.6% of their mean size), and by at most 0.03."], "outcome": "The top is a saddle that was converged on DFT's forces, with a negative curvature along its mode. DFT relaxations from its two sides gave the structures before and after it. Those could stop at 0.05 eV/Å, so either may be a shelf and no true minimum.", "top_above_the_reactants_eV": {"rev-vdW-DF2": 1.26, "r²SCAN+rVV10": 1.34, "optB88-vdW": 1.29, "RPBE": 1.35, "range": "0.09 eV, 7% of their mean size (0.08 eV without RPBE)"}, "reaction_energy_eV": {"rev-vdW-DF2": 0.34, "r²SCAN+rVV10": 0.29, "optB88-vdW": 0.4, "RPBE": 0.56, "range": "0.27 eV, 68% of their mean size (0.11 eV without RPBE)", "signs": "agree"}, "rates": {"about": "By transition-state theory, at kT/h over the highest in free energy of the top and the two sides, with no tunnelling, diffusion or count of equivalent paths. Where two fragments meet, a constant is per site, and is to be multiplied by both coverages. The adsorbate's atoms vibrate harmonically on a rigid slab, with imaginary modes and those under 50 cm⁻¹ raised to that, which understates the entropy of what is loosely bound.", "°C": [200, 300, 400], "forward": {"rev-vdW-DF2_zero_point_change_to_the_top_eV": -0.14, "rev-vdW-DF2_prefactor_over_the_top_at_300_°C_per_s": "2.5e+12", "log10_rate_constant_per_s": {"rev-vdW-DF2": [0.4, 2.5, 4.0], "r²SCAN+rVV10": [-0.4, 1.8, 3.4], "optB88-vdW": [0.1, 2.3, 3.8], "RPBE": [-0.6, 1.7, 3.3], "range": [1.0, 0.8, 0.7], "range_without_RPBE": [0.8, 0.7, 0.6]}}, "backward": {"rev-vdW-DF2_zero_point_change_to_the_top_eV": -0.11, "rev-vdW-DF2_prefactor_over_the_top_at_300_°C_per_s": "5.2e+12", "log10_rate_constant_per_s": {"rev-vdW-DF2": [4.0, 5.6, 6.6], "r²SCAN+rVV10": [2.7, 4.4, 5.7], "optB88-vdW": [4.4, 5.8, 6.9], "RPBE": [5.4, 6.7, 7.6], "range": [2.7, 2.3, 1.9], "range_without_RPBE": [1.7, 1.4, 1.2]}}}, "in_rev-vdW-DF2": {"apart": {"CH3C(C)C(C)CH*": "C to 4 Ru (×2); C to 1 Ru (×2); C to 2 Ru", "O*": "O to 3 Ru", "CH2C(C)C(C)CH*": "C to 4 Ru (×2); C to 1 Ru (×3); C to 2 Ru", "OH*": "O to 3 Ru"}, "along_the_path": {"before": {"eV_against_the_top_on_the_structures_mesh": -1.0, "parting_C7–H10_Å": 1.09, "forming_H10–O11_Å": 2.26, "bonded": "C to 4 Ru (×2); C to 1 Ru (×2); C to 2 Ru; O to 3 Ru"}, "top": {"eV_against_the_top_on_the_structures_mesh": 0.0, "parting_C7–H10_Å": 1.51, "forming_H10–O11_Å": 1.13, "bonded": "C to 4 Ru (×2); C to 1 Ru (×2); C to 2 Ru; O to 3 Ru"}, "after": {"eV_against_the_top_on_the_structures_mesh": -0.07, "parting_C7–H10_Å": 1.99, "forming_H10–O11_Å": 1.0, "bonded": "C to 4 Ru (×2); C to 1 Ru; C to 2 Ru; O to 3 Ru"}}, "at_the_top": {"bonds_to_the_slab_Å": {"C1–Ru(s)": [2.05, 2.09, 2.18, 2.25], "C2–Ru(s)": [2.16], "C3–Ru(s)": [2.08, 2.21], "C5–Ru(s)": [2.53], "C6–Ru(s)": [2.08, 2.13, 2.21, 2.28], "O11–Ru(s)": [2.07, 2.1, 2.15]}, "own_bonds_Å": {"C1–C2": 1.44, "C2–C3": 1.49, "C2–C5": 1.5, "C5–C6": 1.49, "C5–C7": 1.39}, "bader_charge_e": -2.01, "bader_charges_e": {"C1": -0.54, "C2": -0.07, "C3": -0.33, "C5": -0.0, "C6": -0.56, "C7": -0.15, "O11": -0.99}, "work_function_eV": {"clean": 5.2, "with_it": 4.72}, "d_band_centre_of_the_bonded_atoms_when_clean_eV": -1.38, "largest_move_of_a_slab_atom_Å": 0.11, "wavenumbers_cm-1": "774i 166 225 272 286 295 336 352 366 435 458 470 509 573 580 601 616 626 662 746 911 921 1010 1063 1116 1155 1199 1238 1388 1520 2973 3020 3115", "structure_Å": "C1 0.00 0.00 0.85; C2 1.03 0.59 1.67; C3 2.22 -0.30 1.60; H4 2.60 -0.83 2.49; C5 0.78 2.02 2.08; C6 0.03 2.67 0.97; C7 1.38 2.69 3.14; H8 0.91 3.62 3.48; H9 1.96 2.13 3.87; H10 2.31 3.52 2.28; O11 2.75 4.04 1.38; Ru(s) 1.39 -1.33 -0.18; Ru(s) 1.31 1.40 -0.31; Ru(s) -1.31 -1.35 0.04; Ru(s) -1.32 1.40 0.03; Ru(s) 3.59 0.07 0.08; Ru(s) 1.37 4.10 -0.20; Ru(s) -1.29 4.09 0.08; Ru(s) 3.59 5.49 0.03; Ru(s) 3.64 2.77 0.01"}}, "run_times": ["a search for a fragment's poses with the learned potential PET-MAD (66 atoms): 452 s on 16 vCPUs (Intel Xeon).", "a search for a step's saddles with the learned potential PET-MAD (67 atoms): 1,026 s on 16 vCPUs (AMD EPYC).", "rev-vdW-DF2 search for a saddle and its ends in our DFT code, with the learned potential PET-MAD choosing the steps (67 atoms): 1,755 s on 16 vCPUs (Intel Xeon).", "rev-vdW-DF2 relaxation of a slab in our DFT code (56 atoms): 27 s on 16 vCPUs (AMD EPYC).", "rev-vdW-DF2 single point on a slab in our DFT code, with a search for lower electronic states, 3 runs (56 to 67 atoms): 19 to 386 s each on 16 vCPUs (AMD EPYC).", "r²SCAN+rVV10 single point on a slab in our DFT code, with a search for lower electronic states, 2 runs (56 to 67 atoms): 107 to 217 s each on 16 vCPUs (AMD EPYC, Intel Xeon).", "optB88-vdW single point on a slab in our DFT code, with a search for lower electronic states, 2 runs (56 to 67 atoms): 68 to 69 s each on 16 vCPUs (Intel Xeon).", "RPBE single point on a slab in our DFT code, with a search for lower electronic states, 2 runs (56 to 67 atoms): 29 to 108 s each on 16 vCPUs (AMD EPYC, Intel Xeon).", "searches for saddles and their ends with a learned potential, and not DFT (67 atoms): 14 s on one shared H100.", "rev-vdW-DF2 force constants of an adsorbate by finite differences in our DFT code, 2 runs (67 atoms): 847 to 1,289 s each on 16 vCPUs (Intel Xeon)."]}